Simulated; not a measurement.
{"formula": "V8Al4CN3", "space_group": "P-3m1", "property": "relaxed structure and formation energy", "method": {"name": "r²SCAN", "program": "dft", "known_error": "On magnetic metals in our tests, it missed measured formation enthalpies by 0.08 eV per atom and volumes by 2% on average. Its competing phases and elements may have used any of our builds. Put on one zero, their energies agreed within 0.13 meV per atom in nine of ten, but about one magnetic run in fifty ended in another state."}, "notes": ["A learned potential took the relaxation's first steps, and DFT finished it. No distortion of lower symmetry was looked for, except any that an order of spins or orbitals brings, so the crystal may be unstable against one.", "The hull is built from a list of measured and predicted phases of these elements, in the same method. Most of those were relaxed by a learned potential and then loosely by DFT, which in a few left the potential's cell as it was.", "In our tests the cohesive energies of 22 transition metals missed by 0.4 eV per atom on average, and a compound carries its elements' errors in proportion.", "The states at the Fermi level are averaged over about 0.1 eV.", "A label such as V1 counts that element's sites, in the structure's order.", "The formation energy is relative to bcc V, fcc Al, graphite and N₂ molecules.", "Our list of phases has no other structure of this formula, so none was compared."], "caution": "Some of these results are doubtful; see the notes after them.", "structure": {"cell": {"a": 2.858, "c": 26.383}, "sites": [["V", "2d", "1/3", "2/3", 0.0431], ["V", "2d", "1/3", "2/3", 0.2065], ["V", "2d", "1/3", "2/3", 0.5432], ["V", "2d", "1/3", "2/3", 0.7078], ["Al", "2d", "1/3", "2/3", 0.3744], ["Al", "2d", "1/3", "2/3", 0.875], ["C", "1a", 0, 0, 0], ["N", "1b", 0, 0, 0.5], ["N", "2c", 0, 0, 0.2492]], "relaxed_in": "r²SCAN", "before_relaxation": {"source": "a calculated one, made by putting other elements into a structure from the Materials Project or the Crystallography Open Database and relaxing it with the learned potential PET-OMat", "space_group": "P-3m1", "cell": {"a": 2.895, "c": 26.157}, "sites": [["V", "2d", "1/3", "2/3", 0.0431], ["V", "2d", "1/3", "2/3", 0.2088], ["V", "2d", "1/3", "2/3", 0.5419], ["V", "2d", "1/3", "2/3", 0.7074], ["Al", "2d", "1/3", "2/3", 0.3753], ["Al", "2d", "1/3", "2/3", 0.874], ["C", "1a", 0, 0, 0], ["N", "1b", 0, 0, 0.5], ["N", "2c", 0, 0, 0.2507]]}}, "values": {"formation_energy_eV_per_atom": -0.816, "energy_above_hull_meV_per_atom": 28, "cohesive_energy_eV_per_atom": 5.42, "band_gap_eV": 0.0, "states_at_fermi_level_per_eV_per_atom": 0.56, "unenhanced_sommerfeld_coefficient_mJ_per_K2_per_mol_of_atoms": 1.31, "density_g_per_cm3": 5.07, "volume_Å3_per_atom": 11.66, "magnetic_order": "antiferromagnetic", "kind_of_order_is_decided_in_this_method": true, "net_moment_μB_per_formula_unit": 0.0, "dimensions_of_bonding": 3, "is_polar": false, "nearest_neighbours_Å": {"V–C": 2.0, "V–N": 2.0, "V–Al": 2.71}, "neighbours": {"V1": "3 C at 2.00 Å, 3 Al at 2.72 Å and 9 V (3 at 2.81 and 6 at 2.86 Å)", "V2, V3 and V4": "3 N at 2.00 to 2.01 Å, 3 Al at 2.71 to 2.73 Å and 9 V at 2.80 to 2.86 Å", "Al1 and Al2": "6 V at 2.71 to 2.73 Å and 6 Al at 2.86 Å [anticuboctahedron]", "C": "6 V at 2.00 Å [CV₆ octahedron]", "N1 and N2": "6 V at 2.00 to 2.01 Å [NV₆ octahedron]"}, "lowest_mixture_of_other_formulas": [{"formula": "V3Al", "space_group": "Fm-3m", "share_of_atoms": 0.3, "formation_energy_eV_per_atom": -0.278, "structure_is_from": "our own calculations"}, {"formula": "V2AlC", "space_group": "P6_3/mmc", "share_of_atoms": 0.25, "formation_energy_eV_per_atom": -0.59, "structure_is_from": "the Materials Project"}, {"formula": "AlN", "space_group": "P6_3mc", "share_of_atoms": 0.225, "formation_energy_eV_per_atom": -1.631, "structure_is_from": "the Materials Project"}, {"formula": "V2N", "space_group": "P-31m", "share_of_atoms": 0.225, "formation_energy_eV_per_atom": -1.094, "structure_is_from": "the Materials Project"}], "energy_above_that_mixture_meV_per_atom": 28}, "notes_on_the_results": {"notes": ["Through its 3 C, V1 shares edges with 3 V, and corners with 9 V (V–C–V 91 to 180°). Through their 3 N, V2 to V4 each share edges with 3 V, and corners with 9 V (V–N–V 91 to 180°). That count leaves out Al.", "DFT often gives a metal weak moments that the real one lacks, so this one's may not be real.", "In its magnetic order, a distortion shifts atoms by up to 0.01 Å, which is averaged out in the structure that is given."]}, "run_times": {"relaxation_and_ground_state": ["The learned potential PET-OMat, first guess at the structure, which DFT may not use (16 atoms): 7 s on 4 vCPUs (AMD EPYC).", "r²SCAN single point, 4 runs (16 atoms): from 9 s (225 k-points, light settings) to 13 s (64 k-points, spin-polarised) on 4 vCPUs (AMD EPYC), summing to 45 s.", "r²SCAN single point, 14 runs: from 6 s (16 atoms, 225 k-points, spin-polarised, light settings) to 77 s (32 atoms, 300 k-points, spin-polarised) on 16 vCPUs (AMD EPYC), summing to 4.6 min.", "r²SCAN relaxation, 6 runs: from 15 s (16 atoms, 578 k-points, 5 steps) to 58 s (32 atoms, 100 k-points, spin-polarised, 5 steps) on 16 vCPUs (AMD EPYC), summing to 2.9 min.", "r²SCAN single point with band energies (32 atoms, 300 k-points, bands at 179 k-points, spin-polarised): 1.8 min on 16 vCPUs (AMD EPYC).", "Together these used 2.6 vCPU-hours."]}}